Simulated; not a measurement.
{"material": "amorphous Y₀.₉Nb₀.₁O₁.₆ on GaN", "family": "amorphous insulators on GaN and silicon carbide", "design": {"channel": "GaN", "host": "Y", "guest": "Nb", "share": 0.1, "nitrogen": 0}, "what": "one periodic stack of amorphous Y₀.₉Nb₀.₁O₁.₆ and GaN(0001), with two interfaces", "formula": "Ga120Nb4Y36H18N120O73", "method": "Quenched from the melt with the learned potential PET-MAD, and partly relaxed in r²SCAN with the channel's inner planes held. The barriers use this stack's line-up, HSE06 edges for the channel, and dielectric-dependent PBE0 edges for the vibrating glass. The channel is two mirrored halves, whose backs are capped with hydrogen and face each other across a gap.", "check_against_measurements": {"summary": "Barriers for holes were compared with 18 photoemission values from three groups, mostly of simple oxides on GaN. A change of insulator within one group's values was 0.63 eV off, against 1.03 eV for predicting no change, but among the metal oxides alone it was hardly better than predicting no change. Barriers for electrons failed the same check (1.6 eV off, no better than no change), and oxynitrides, the interface's own dipole and the other properties are unchecked.", "properties": {"barrier for holes": {"bar": "missed, with an error in a change of 0.63 eV, where 0.5 was allowed and predicting no change gives 1.03", "least_change_taken_as_resolved": "0.65 eV"}}, "failed": {"barrier for electrons": "an error in a change of 1.63 eV, against a bar of 0.50 and 1.60 for predicting no change"}}, "known_limit": "Against 12 measured cases on GaN and SiC, ten of this method's conduction edges were within about 0.8 eV, as often high as low. MgO's was about 3 eV too low, and that of an oxide of Al and Ti 1.5 eV too high. So a change in the barrier for electrons between insulators was no better than predicting none.", "caveats": ["By our own rule, a cell is partly crystallised if its cations' strongest Bragg peak is over half a perfect crystal's. Glassy ones have 0.15 to 0.4 of it, and some lie between.", "The hybrid's gaps of these glasses can miss those of real films by about 2 eV either way. Silica's is 9.9 eV against a measured 8.9 (Afanas'ev and Stesmans, 2000), and MgO's barriers on GaN are 2.3 eV for holes and 0.1 for electrons, against a measured 1.2 and 2.8 (Supardan and colleagues, 2019)."], "quench_ps": 13.8, "partly_crystallised": false, "strongest_bragg_peak_of_the_cations": 0.289, "barriers_ev": {"electrons": 1.276, "holes": 1.271}, "r2scan_gap_at_one_k_point_ev": 2.194, "largest_force_left_ev_angstrom": 0.059, "structure_from_learned_potential": {"lattice_angstrom": [[9.567, 5.524, 0.0], [-9.567, 5.524, 0.0], [0.0, 0.0, 47.214]], "sites_fractional": [["Ga", 0.0017, 0.4998, 0.5976], ["Ga", 0.1647, 0.8281, 0.5935], ["Ga", 0.0029, 0.9953, 0.5948], ["Ga", 0.1715, 0.3355, 0.5934], ["Ga", 0.3345, 0.6709, 0.596], ["Ga", 0.3373, 0.1665, 0.5846], ["Ga", 0.5015, 0.5037, 0.5948], ["Ga", 0.6677, 0.8323, 0.5934], ["Ga", 0.5058, 0.0023, 0.5938], ["Ga", 0.6707, 0.3341, 0.5929], ["Ga", 0.8309, 0.6641, 0.5954], ["Ga", 0.841, 0.1683, 0.5947], ["N", 0.1669, 0.6638, 0.5809], ["N", 0.335, 0.9974, 0.5801], ["N", 0.1676, 0.1641, 0.58], ["N", 0.3363, 0.5046, 0.5809], ["N", 0.5011, 0.8349, 0.5805], ["N", 0.5027, 0.3364, 0.58], ["N", 0.6679, 0.6658, 0.58], ["N", 0.8389, 0.0006, 0.581], ["N", 0.6723, 0.1671, 0.5805], ["N", 0.8372, 0.501, 0.5811], ["N", 0.9993, 0.8298, 0.5806], ["N", 0.0038, 0.3345, 0.581], ["Ga", 0.1664, 0.6648, 0.5398], ["Ga", 0.3334, 0.9968, 0.5381], ["Ga", 0.164, 0.1662, 0.5381], ["Ga", 0.3342, 0.5016, 0.5397], ["Ga", 0.4997, 0.8326, 0.5394], ["Ga", 0.503, 0.3368, 0.5381], ["Ga", 0.6675, 0.6668, 0.5393], ["Ga", 0.8338, 0.0002, 0.5396], ["Ga", 0.6679, 0.1665, 0.5393], ["Ga", 0.8355, 0.5013, 0.5399], ["Ga", 0.9992, 0.8324, 0.5395], ["Ga", 0.9999, 0.3341, 0.5398], ["N", 0.0, 0.5, 0.5257], ["N", 0.1667, 0.8333, 0.5257], ["N", 0.0, 0.0, 0.5257], ["N", 0.1667, 0.3333, 0.5257], ["N", 0.3333, 0.6667, 0.5257], ["N", 0.3333, 0.1667, 0.5257], ["N", 0.5, 0.5, 0.5257], ["N", 0.6667, 0.8333, 0.5257], ["N", 0.5, 0.0, 0.5257], ["N", 0.6667, 0.3333, 0.5257], ["N", 0.8333, 0.6667, 0.5257], ["N", 0.8333, 0.1667, 0.5257], ["Ga", 0.0, 0.5, 0.4842], ["Ga", 0.1667, 0.8333, 0.4842], ["Ga", 0.0, 0.0, 0.4842], ["Ga", 0.1667, 0.3333, 0.4842], ["Ga", 0.3333, 0.6667, 0.4842], ["Ga", 0.3333, 0.1667, 0.4842], ["Ga", 0.5, 0.5, 0.4842], ["Ga", 0.6667, 0.8333, 0.4842], ["Ga", 0.5, 0.0, 0.4842], ["Ga", 0.6667, 0.3333, 0.4842], ["Ga", 0.8333, 0.6667, 0.4842], ["Ga", 0.8333, 0.1667, 0.4842], ["N", 0.1667, 0.6667, 0.4707], ["N", 0.3333, 1.0, 0.4707], ["N", 0.1667, 0.1667, 0.4707], ["N", 0.3333, 0.5, 0.4707], ["N", 0.5, 0.8333, 0.4707], ["N", 0.5, 0.3333, 0.4707], ["N", 0.6667, 0.6667, 0.4707], ["N", 0.8333, 1.0, 0.4707], ["N", 0.6667, 0.1667, 0.4707], ["N", 0.8333, 0.5, 0.4707], ["N", 0.0, 0.8333, 0.4707], ["N", 1.0, 0.3333, 0.4707], ["Ga", 0.1667, 0.6667, 0.4292], ["Ga", 0.3333, 1.0, 0.4292], ["Ga", 0.1667, 0.1667, 0.4292], ["Ga", 0.3333, 0.5, 0.4292], ["Ga", 0.5, 0.8333, 0.4292], ["Ga", 0.5, 0.3333, 0.4292], ["Ga", 0.6667, 0.6667, 0.4292], ["Ga", 0.8333, 1.0, 0.4292], ["Ga", 0.6667, 0.1667, 0.4292], ["Ga", 0.8333, 0.5, 0.4292], ["Ga", 0.0, 0.8333, 0.4292], ["Ga", 1.0, 0.3333, 0.4292], ["N", 0.0, 0.5, 0.4157], ["N", 0.1667, 0.8333, 0.4157], ["N", 0.0, 0.0, 0.4157], ["N", 0.1667, 0.3333, 0.4157], ["N", 0.3333, 0.6667, 0.4157], ["N", 0.3333, 0.1667, 0.4157], ["N", 0.5, 0.5, 0.4157], ["N", 0.6667, 0.8333, 0.4157], ["N", 0.5, 0.0, 0.4157], ["N", 0.6667, 0.3333, 0.4157], ["N", 0.8333, 0.6667, 0.4157], ["N", 0.8333, 0.1667, 0.4157], ["Ga", 0.0, 0.5, 0.3742], ["Ga", 0.1667, 0.8333, 0.3742], ["Ga", 0.0, 0.0, 0.3742], ["Ga", 0.1667, 0.3333, 0.3742], ["Ga", 0.3333, 0.6667, 0.3742], ["Ga", 0.3333, 0.1667, 0.3742], ["Ga", 0.5, 0.5, 0.3742], ["Ga", 0.6667, 0.8333, 0.3742], ["Ga", 0.5, 0.0, 0.3742], ["Ga", 0.6667, 0.3333, 0.3742], ["Ga", 0.8333, 0.6667, 0.3742], ["Ga", 0.8333, 0.1667, 0.3742], ["N", 0.1667, 0.6667, 0.3607], ["N", 0.3333, 1.0, 0.3607], ["N", 0.1667, 0.1667, 0.3607], ["N", 0.3333, 0.5, 0.3607], ["N", 0.5, 0.8333, 0.3607], ["N", 0.5, 0.3333, 0.3607], ["N", 0.6667, 0.6667, 0.3607], ["N", 0.8333, 1.0, 0.3607], ["N", 0.6667, 0.1667, 0.3607], ["N", 0.8333, 0.5, 0.3607], ["N", 0.0, 0.8333, 0.3607], ["N", 1.0, 0.3333, 0.3607], ["H", 0.3333, 1.0, 0.3391], ["H", 0.1667, 0.1667, 0.3391], ["H", 0.3333, 0.5, 0.3391], ["H", 0.5, 0.8333, 0.3391], ["H", 0.6667, 0.6667, 0.3391], ["H", 0.6667, 0.1667, 0.3391], ["H", 0.8333, 0.5, 0.3391], ["H", 0.0, 0.8333, 0.3391], ["H", 1.0, 0.3333, 0.3391], ["Ga", 0.9939, 0.4968, 0.9985], ["Ga", 0.1719, 0.8309, 0.9982], ["Ga", 0.9981, 0.0025, 0.9978], ["Ga", 0.162, 0.3356, 0.0006], ["Ga", 0.3279, 0.6612, 0.0003], ["Ga", 0.326, 0.162, 0.0002], ["Ga", 0.4886, 0.4938, 0.9997], ["Ga", 0.6586, 0.8272, 0.9977], ["Ga", 0.5013, 0.0021, 0.0012], ["Ga", 0.6635, 0.3366, 0.0006], ["Ga", 0.8304, 0.6627, 0.9985], ["Ga", 0.8295, 0.1668, 0.008], ["N", 0.1608, 0.6614, 0.0135], ["N", 0.3326, 0.9986, 0.0139], ["N", 0.16, 0.1657, 0.0135], ["N", 0.3282, 0.498, 0.0151], ["N", 0.4976, 0.8313, 0.0133], ["N", 0.4937, 0.3301, 0.0139], ["N", 0.6629, 0.6639, 0.012], ["N", 0.8269, 0.9959, 0.0123], ["N", 0.6653, 0.1704, 0.0152], ["N", 0.8315, 0.5006, 0.0138], ["N", 0.9993, 0.8338, 0.0112], ["N", 0.9951, 0.3332, 0.0148], ["Ga", 0.166, 0.6663, 0.0545], ["Ga", 0.3326, 0.9995, 0.0549], ["Ga", 0.1659, 0.1665, 0.0547], ["Ga", 0.3333, 0.5002, 0.0554], ["Ga", 0.4998, 0.8325, 0.0546], ["Ga", 0.4988, 0.333, 0.0549], ["Ga", 0.6663, 0.6659, 0.054], ["Ga", 0.8328, 0.9971, 0.0552], ["Ga", 0.6648, 0.1674, 0.0564], ["Ga", 0.8338, 0.5006, 0.0548], ["Ga", 0.0004, 0.8331, 0.0536], ["Ga", 0.0017, 0.3358, 0.056], ["N", 0.0, 0.5, 0.0686], ["N", 0.1667, 0.8333, 0.0686], ["N", 0.0, 0.0, 0.0686], ["N", 0.1667, 0.3333, 0.0686], ["N", 0.3333, 0.6667, 0.0686], ["N", 0.3333, 0.1667, 0.0686], ["N", 0.5, 0.5, 0.0686], ["N", 0.6667, 0.8333, 0.0686], ["N", 0.5, 0.0, 0.0686], ["N", 0.6667, 0.3333, 0.0686], ["N", 0.8333, 0.6667, 0.0686], ["N", 0.8333, 0.1667, 0.0686], ["Ga", 0.0, 0.5, 0.11], ["Ga", 0.1667, 0.8333, 0.11], ["Ga", 0.0, 0.0, 0.11], ["Ga", 0.1667, 0.3333, 0.11], ["Ga", 0.3333, 0.6667, 0.11], ["Ga", 0.3333, 0.1667, 0.11], ["Ga", 0.5, 0.5, 0.11], ["Ga", 0.6667, 0.8333, 0.11], ["Ga", 0.5, 0.0, 0.11], ["Ga", 0.6667, 0.3333, 0.11], ["Ga", 0.8333, 0.6667, 0.11], ["Ga", 0.8333, 0.1667, 0.11], ["N", 0.1667, 0.6667, 0.1236], ["N", 0.3333, 1.0, 0.1236], ["N", 0.1667, 0.1667, 0.1236], ["N", 0.3333, 0.5, 0.1236], ["N", 0.5, 0.8333, 0.1236], ["N", 0.5, 0.3333, 0.1236], ["N", 0.6667, 0.6667, 0.1236], ["N", 0.8333, 1.0, 0.1236], ["N", 0.6667, 0.1667, 0.1236], ["N", 0.8333, 0.5, 0.1236], ["N", 0.0, 0.8333, 0.1236], ["N", 1.0, 0.3333, 0.1236], ["Ga", 0.1667, 0.6667, 0.165], ["Ga", 0.3333, 1.0, 0.165], ["Ga", 0.1667, 0.1667, 0.165], ["Ga", 0.3333, 0.5, 0.165], ["Ga", 0.5, 0.8333, 0.165], ["Ga", 0.5, 0.3333, 0.165], ["Ga", 0.6667, 0.6667, 0.165], ["Ga", 0.8333, 1.0, 0.165], ["Ga", 0.6667, 0.1667, 0.165], ["Ga", 0.8333, 0.5, 0.165], ["Ga", 0.0, 0.8333, 0.165], ["Ga", 1.0, 0.3333, 0.165], ["N", 0.0, 0.5, 0.1786], ["N", 0.1667, 0.8333, 0.1786], ["N", 0.0, 0.0, 0.1786], ["N", 0.1667, 0.3333, 0.1786], ["N", 0.3333, 0.6667, 0.1786], ["N", 0.3333, 0.1667, 0.1786], ["N", 0.5, 0.5, 0.1786], ["N", 0.6667, 0.8333, 0.1786], ["N", 0.5, 0.0, 0.1786], ["N", 0.6667, 0.3333, 0.1786], ["N", 0.8333, 0.6667, 0.1786], ["N", 0.8333, 0.1667, 0.1786], ["Ga", 0.0, 0.5, 0.22], ["Ga", 0.1667, 0.8333, 0.22], ["Ga", 0.0, 0.0, 0.22], ["Ga", 0.1667, 0.3333, 0.22], ["Ga", 0.3333, 0.6667, 0.22], ["Ga", 0.3333, 0.1667, 0.22], ["Ga", 0.5, 0.5, 0.22], ["Ga", 0.6667, 0.8333, 0.22], ["Ga", 0.5, 0.0, 0.22], ["Ga", 0.6667, 0.3333, 0.22], ["Ga", 0.8333, 0.6667, 0.22], ["Ga", 0.8333, 0.1667, 0.22], ["N", 0.1667, 0.6667, 0.2336], ["N", 0.3333, 1.0, 0.2336], ["N", 0.1667, 0.1667, 0.2336], ["N", 0.3333, 0.5, 0.2336], ["N", 0.5, 0.8333, 0.2336], ["N", 0.5, 0.3333, 0.2336], ["N", 0.6667, 0.6667, 0.2336], ["N", 0.8333, 1.0, 0.2336], ["N", 0.6667, 0.1667, 0.2336], ["N", 0.8333, 0.5, 0.2336], ["N", 0.0, 0.8333, 0.2336], ["N", 1.0, 0.3333, 0.2336], ["H", 0.3333, 1.0, 0.2552], ["H", 0.1667, 0.1667, 0.2552], ["H", 0.3333, 0.5, 0.2552], ["H", 0.5, 0.8333, 0.2552], ["H", 0.6667, 0.6667, 0.2552], ["H", 0.6667, 0.1667, 0.2552], ["H", 0.8333, 0.5, 0.2552], ["H", 0.0, 0.8333, 0.2552], ["H", 1.0, 0.3333, 0.2552], ["Y", 0.904, 0.7076, 0.878], ["O", 0.276, 0.1696, 0.7338], ["O", 0.4747, 0.2918, 0.7942], ["O", 0.8253, 0.6594, 0.6344], ["O", 0.0385, 0.4309, 0.794], ["Y", 0.0532, 0.083, 0.7219], ["Y", 0.5454, 0.371, 0.8754], ["O", 0.8268, 0.6511, 0.9585], ["O", 0.7817, 0.5563, 0.8408], ["O", 0.6372, 0.8567, 0.8354], ["O", 0.6652, 0.2577, 0.9043], ["O", 0.5654, 0.2162, 0.8463], ["Y", 0.2225, 0.8108, 0.8882], ["O", 0.4947, 0.0276, 0.7969], ["O", 0.2487, 0.9907, 0.6797], ["Y", 0.8075, 0.9717, 0.9283], ["Y", 0.2409, 0.2056, 0.7806], ["O", 0.5192, 0.0096, 0.6944], ["O", 0.182, 0.377, 0.9041], ["O", 0.301, 0.5443, 0.6861], ["O", 0.3261, 0.6596, 0.9618], ["O", 0.5115, 0.5101, 0.6333], ["Y", 0.6388, 0.6139, 0.9349], ["Y", 0.7649, 0.7492, 0.7177], ["O", 0.1675, 0.9984, 0.8047], ["Y", 0.3437, 0.8737, 0.6587], ["O", 0.0656, 0.216, 0.7569], ["O", 0.2561, 0.345, 0.8123], ["O", 0.4656, 0.343, 0.9163], ["O", 0.8498, 0.6034, 0.6924], ["O", 0.9395, 0.8975, 0.7478], ["Y", 0.2769, 0.3025, 0.9371], ["Y", 0.8989, 0.2574, 0.7686], ["Y", 0.998, 0.7871, 0.6613], ["O", 0.0155, 0.6347, 0.9082], ["Y", 0.5818, 0.0682, 0.8782], ["O", 0.6827, 0.6977, 0.7903], ["Y", 0.9603, 0.5355, 0.8209], ["O", 0.8254, 0.8115, 0.9109], ["O", 0.575, 0.5681, 0.6957], ["Nb", 0.8377, 0.0277, 0.8371], ["O", 0.6576, 0.3253, 0.6313], ["Nb", 0.7782, 0.4521, 0.7216], ["O", 0.9791, 0.9994, 0.9584], ["O", 0.3831, 0.4604, 0.7572], ["Nb", 0.5779, 0.2124, 0.8077], ["O", 0.139, 0.2413, 0.6867], ["O", 0.6792, 0.0793, 0.7503], ["Y", 0.1411, 0.0289, 0.8525], ["Nb", 0.6567, 0.9845, 0.7153], ["Y", 0.4325, 0.7183, 0.8632], ["O", 0.0204, 0.9904, 0.6342], ["Y", 0.2295, 0.3662, 0.8584], ["O", 0.4882, 0.5449, 0.8606], ["Y", 0.2576, 0.5183, 0.7927], ["O", 0.1688, 0.8283, 0.6321], ["O", 0.3793, 0.7489, 0.7901], ["O", 0.3144, 0.2259, 0.8638], ["O", 0.0104, 0.4887, 0.6358], ["O", 0.5399, 0.0285, 0.9635], ["Y", 0.4377, 0.1578, 0.7097], ["O", 0.6507, 0.8203, 0.9573], ["Y", 0.1172, 0.4124, 0.6612], ["Y", 0.8354, 0.9818, 0.6574], ["Y", 0.2268, 0.1649, 0.6559], ["O", 0.6341, 0.8321, 0.74], ["Y", 0.0246, 0.842, 0.9393], ["O", 0.3074, 0.1503, 0.9616], ["Y", 0.653, 0.4755, 0.6608], ["O", 0.3861, 0.8897, 0.8533], ["O", 0.8289, 0.0582, 0.7987], ["O", 0.6217, 0.9151, 0.9016], ["Y", 0.674, 0.6742, 0.8345], ["O", 0.3448, 0.694, 0.635], ["O", 0.9746, 0.4703, 0.9601], ["O", 0.0281, 0.1424, 0.8499], ["O", 0.1916, 0.3192, 0.6313], ["O", 0.8236, 0.1114, 0.6973], ["O", 0.461, 0.4859, 0.9615], ["O", 0.0911, 0.7482, 0.8482], ["O", 0.4068, 0.9855, 0.9098], ["Y", 0.5996, 0.8856, 0.7836], ["O", 0.6507, 0.8488, 0.6866], ["Y", 0.2669, 0.8426, 0.8123], ["O", 0.7812, 0.1347, 0.8553], ["Y", 0.8162, 0.45, 0.9297], ["O", 0.592, 0.3375, 0.7384], ["O", 0.0484, 0.7025, 0.7917], ["Y", 0.1592, 0.5223, 0.9337], ["O", 0.1478, 0.352, 0.9629], ["O", 0.1864, 0.8287, 0.9598], ["O", 0.8882, 0.866, 0.8401], ["O", 0.4209, 0.2918, 0.6793], ["O", 0.9297, 0.9032, 0.6888], ["Y", 0.4903, 0.1711, 0.9381], ["Y", 0.6849, 0.1835, 0.6568], ["O", 0.6677, 0.8321, 0.6317], ["Y", 0.3561, 0.4118, 0.7107], ["O", 0.6609, 0.342, 0.9623], ["Y", 0.5812, 0.4873, 0.7693], ["O", 0.5045, 0.0216, 0.6329], ["O", 0.6835, 0.3209, 0.6897], ["O", 0.9003, 0.4, 0.7335], ["O", 0.7232, 0.5426, 0.9004], ["O", 0.3202, 0.6907, 0.9031], ["O", 0.7615, 0.3279, 0.7971], ["Y", 0.4587, 0.8444, 0.9372], ["O", 0.2469, 0.5721, 0.8395], ["Y", 0.5003, 0.6658, 0.6601], ["Y", 0.9463, 0.8216, 0.7879], ["O", 0.0986, 0.9182, 0.894], ["O", 0.7837, 0.596, 0.7468], ["O", 0.8467, 0.1648, 0.6345]]}, "structure_after_r2scan": {"lattice_angstrom": [[9.567, 5.524, 0.0], [-9.567, 5.524, 0.0], [0.0, 0.0, 47.214]], "sites_fractional": [["Ga", 0.0037, 0.4995, 0.598], ["Ga", 0.1651, 0.8285, 0.594], ["Ga", 0.0031, 0.9956, 0.5954], ["Ga", 0.172, 0.3356, 0.5943], ["Ga", 0.3363, 0.6728, 0.5965], ["Ga", 0.3381, 0.1672, 0.5849], ["Ga", 0.5028, 0.5047, 0.5954], ["Ga", 0.6689, 0.8331, 0.5941], ["Ga", 0.5062, 0.0029, 0.5946], ["Ga", 0.6722, 0.3351, 0.5936], ["Ga", 0.8321, 0.6645, 0.596], ["Ga", 0.8415, 0.1685, 0.5949], ["N", 0.1682, 0.6648, 0.5813], ["N", 0.3358, 0.9979, 0.5805], ["N", 0.1681, 0.1646, 0.5805], ["N", 0.3369, 0.5051, 0.5815], ["N", 0.5029, 0.8364, 0.5808], ["N", 0.504, 0.3372, 0.5804], ["N", 0.6691, 0.6666, 0.5804], ["N", 0.8396, 0.0008, 0.5812], ["N", 0.6725, 0.1676, 0.5808], ["N", 0.839, 0.5017, 0.5815], ["N", 0.0001, 0.8305, 0.5809], ["N", 0.0051, 0.3347, 0.5812], ["Ga", 0.1665, 0.6649, 0.5401], ["Ga", 0.3335, 0.9967, 0.5384], ["Ga", 0.1639, 0.1663, 0.5385], ["Ga", 0.3342, 0.5018, 0.5401], ["Ga", 0.5, 0.833, 0.5397], ["Ga", 0.5034, 0.3371, 0.5384], ["Ga", 0.6677, 0.667, 0.5396], ["Ga", 0.8339, 0.0002, 0.5398], ["Ga", 0.6679, 0.1666, 0.5396], ["Ga", 0.8359, 0.5016, 0.5402], ["Ga", 0.9991, 0.8324, 0.5397], ["Ga", 0.0002, 0.3343, 0.54], ["N", 0.0, 0.5, 0.5257], ["N", 0.1667, 0.8333, 0.5257], ["N", 0.0, 0.0, 0.5257], ["N", 0.1667, 0.3333, 0.5257], ["N", 0.3333, 0.6667, 0.5257], ["N", 0.3333, 0.1667, 0.5257], ["N", 0.5, 0.5, 0.5257], ["N", 0.6667, 0.8333, 0.5257], ["N", 0.5, 0.0, 0.5257], ["N", 0.6667, 0.3333, 0.5257], ["N", 0.8333, 0.6667, 0.5257], ["N", 0.8333, 0.1667, 0.5257], ["Ga", 0.0, 0.5, 0.4842], ["Ga", 0.1667, 0.8333, 0.4842], ["Ga", 0.0, 0.0, 0.4842], ["Ga", 0.1667, 0.3333, 0.4842], ["Ga", 0.3333, 0.6667, 0.4842], ["Ga", 0.3333, 0.1667, 0.4842], ["Ga", 0.5, 0.5, 0.4842], ["Ga", 0.6667, 0.8333, 0.4842], ["Ga", 0.5, 0.0, 0.4842], ["Ga", 0.6667, 0.3333, 0.4842], ["Ga", 0.8333, 0.6667, 0.4842], ["Ga", 0.8333, 0.1667, 0.4842], ["N", 0.1667, 0.6667, 0.4707], ["N", 0.3333, 1.0, 0.4707], ["N", 0.1667, 0.1667, 0.4707], ["N", 0.3333, 0.5, 0.4707], ["N", 0.5, 0.8333, 0.4707], ["N", 0.5, 0.3333, 0.4707], ["N", 0.6667, 0.6667, 0.4707], ["N", 0.8333, 1.0, 0.4707], ["N", 0.6667, 0.1667, 0.4707], ["N", 0.8333, 0.5, 0.4707], ["N", 0.0, 0.8333, 0.4707], ["N", 1.0, 0.3333, 0.4707], ["Ga", 0.1667, 0.6667, 0.4292], ["Ga", 0.3333, 1.0, 0.4292], ["Ga", 0.1667, 0.1667, 0.4292], ["Ga", 0.3333, 0.5, 0.4292], ["Ga", 0.5, 0.8333, 0.4292], ["Ga", 0.5, 0.3333, 0.4292], ["Ga", 0.6667, 0.6667, 0.4292], ["Ga", 0.8333, 1.0, 0.4292], ["Ga", 0.6667, 0.1667, 0.4292], ["Ga", 0.8333, 0.5, 0.4292], ["Ga", 0.0, 0.8333, 0.4292], ["Ga", 1.0, 0.3333, 0.4292], ["N", 0.0, 0.5, 0.4157], ["N", 0.1667, 0.8333, 0.4157], ["N", 0.0, 0.0, 0.4157], ["N", 0.1667, 0.3333, 0.4157], ["N", 0.3333, 0.6667, 0.4157], ["N", 0.3333, 0.1667, 0.4157], ["N", 0.5, 0.5, 0.4157], ["N", 0.6667, 0.8333, 0.4157], ["N", 0.5, 0.0, 0.4157], ["N", 0.6667, 0.3333, 0.4157], ["N", 0.8333, 0.6667, 0.4157], ["N", 0.8333, 0.1667, 0.4157], ["Ga", 0.0, 0.5, 0.3742], ["Ga", 0.1667, 0.8333, 0.3742], ["Ga", 0.0, 0.0, 0.3742], ["Ga", 0.1667, 0.3333, 0.3742], ["Ga", 0.3333, 0.6667, 0.3742], ["Ga", 0.3333, 0.1667, 0.3742], ["Ga", 0.5, 0.5, 0.3742], ["Ga", 0.6667, 0.8333, 0.3742], ["Ga", 0.5, 0.0, 0.3742], ["Ga", 0.6667, 0.3333, 0.3742], ["Ga", 0.8333, 0.6667, 0.3742], ["Ga", 0.8333, 0.1667, 0.3742], ["N", 0.1667, 0.6667, 0.3607], ["N", 0.3333, 1.0, 0.3607], ["N", 0.1667, 0.1667, 0.3607], ["N", 0.3333, 0.5, 0.3607], ["N", 0.5, 0.8333, 0.3607], ["N", 0.5, 0.3333, 0.3607], ["N", 0.6667, 0.6667, 0.3607], ["N", 0.8333, 1.0, 0.3607], ["N", 0.6667, 0.1667, 0.3607], ["N", 0.8333, 0.5, 0.3607], ["N", 0.0, 0.8333, 0.3607], ["N", 1.0, 0.3333, 0.3607], ["H", 0.3333, 1.0, 0.3391], ["H", 0.1667, 0.1667, 0.3391], ["H", 0.3333, 0.5, 0.3391], ["H", 0.5, 0.8333, 0.3391], ["H", 0.6667, 0.6667, 0.3391], ["H", 0.6667, 0.1667, 0.3391], ["H", 0.8333, 0.5, 0.3391], ["H", 0.0, 0.8333, 0.3391], ["H", 1.0, 0.3333, 0.3391], ["Ga", 0.995, 0.4982, 0.9984], ["Ga", 0.1718, 0.8322, 0.9981], ["Ga", 0.996, 0.0032, 0.9969], ["Ga", 0.1627, 0.3357, 0.9999], ["Ga", 0.3273, 0.661, 0.0006], ["Ga", 0.3268, 0.1633, 0.9999], ["Ga", 0.4914, 0.497, 0.9994], ["Ga", 0.6602, 0.8288, 0.9967], ["Ga", 0.5017, 0.0028, 0.0016], ["Ga", 0.665, 0.3373, 0.0008], ["Ga", 0.8297, 0.6629, 0.9979], ["Ga", 0.8297, 0.1676, 0.0075], ["N", 0.1611, 0.6629, 0.0135], ["N", 0.3328, 0.9998, 0.0138], ["N", 0.1599, 0.1655, 0.0129], ["N", 0.3289, 0.4979, 0.0148], ["N", 0.4982, 0.8314, 0.013], ["N", 0.4949, 0.3319, 0.0136], ["N", 0.6644, 0.666, 0.0119], ["N", 0.827, 0.9968, 0.0122], ["N", 0.6658, 0.1711, 0.0153], ["N", 0.8329, 0.5024, 0.0136], ["N", 0.9987, 0.8346, 0.0106], ["N", 0.9964, 0.3342, 0.0144], ["Ga", 0.1658, 0.6665, 0.0545], ["Ga", 0.3325, 0.9997, 0.0548], ["Ga", 0.1657, 0.1664, 0.0543], ["Ga", 0.3333, 0.4999, 0.0552], ["Ga", 0.5, 0.8324, 0.0544], ["Ga", 0.4988, 0.3333, 0.0546], ["Ga", 0.6665, 0.6663, 0.0538], ["Ga", 0.8326, 0.9971, 0.0549], ["Ga", 0.665, 0.1675, 0.0563], ["Ga", 0.834, 0.5011, 0.0546], ["Ga", 0.0001, 0.8332, 0.0532], ["Ga", 0.0018, 0.3359, 0.0557], ["N", 0.0, 0.5, 0.0686], ["N", 0.1667, 0.8333, 0.0686], ["N", 0.0, 0.0, 0.0686], ["N", 0.1667, 0.3333, 0.0686], ["N", 0.3333, 0.6667, 0.0686], ["N", 0.3333, 0.1667, 0.0686], ["N", 0.5, 0.5, 0.0686], ["N", 0.6667, 0.8333, 0.0686], ["N", 0.5, 0.0, 0.0686], ["N", 0.6667, 0.3333, 0.0686], ["N", 0.8333, 0.6667, 0.0686], ["N", 0.8333, 0.1667, 0.0686], ["Ga", 0.0, 0.5, 0.11], ["Ga", 0.1667, 0.8333, 0.11], ["Ga", 0.0, 0.0, 0.11], ["Ga", 0.1667, 0.3333, 0.11], ["Ga", 0.3333, 0.6667, 0.11], ["Ga", 0.3333, 0.1667, 0.11], ["Ga", 0.5, 0.5, 0.11], ["Ga", 0.6667, 0.8333, 0.11], ["Ga", 0.5, 0.0, 0.11], ["Ga", 0.6667, 0.3333, 0.11], ["Ga", 0.8333, 0.6667, 0.11], ["Ga", 0.8333, 0.1667, 0.11], ["N", 0.1667, 0.6667, 0.1236], ["N", 0.3333, 1.0, 0.1236], ["N", 0.1667, 0.1667, 0.1236], ["N", 0.3333, 0.5, 0.1236], ["N", 0.5, 0.8333, 0.1236], ["N", 0.5, 0.3333, 0.1236], ["N", 0.6667, 0.6667, 0.1236], ["N", 0.8333, 1.0, 0.1236], ["N", 0.6667, 0.1667, 0.1236], ["N", 0.8333, 0.5, 0.1236], ["N", 0.0, 0.8333, 0.1236], ["N", 1.0, 0.3333, 0.1236], ["Ga", 0.1667, 0.6667, 0.165], ["Ga", 0.3333, 1.0, 0.165], ["Ga", 0.1667, 0.1667, 0.165], ["Ga", 0.3333, 0.5, 0.165], ["Ga", 0.5, 0.8333, 0.165], ["Ga", 0.5, 0.3333, 0.165], ["Ga", 0.6667, 0.6667, 0.165], ["Ga", 0.8333, 1.0, 0.165], ["Ga", 0.6667, 0.1667, 0.165], ["Ga", 0.8333, 0.5, 0.165], ["Ga", 0.0, 0.8333, 0.165], ["Ga", 1.0, 0.3333, 0.165], ["N", 0.0, 0.5, 0.1786], ["N", 0.1667, 0.8333, 0.1786], ["N", 0.0, 0.0, 0.1786], ["N", 0.1667, 0.3333, 0.1786], ["N", 0.3333, 0.6667, 0.1786], ["N", 0.3333, 0.1667, 0.1786], ["N", 0.5, 0.5, 0.1786], ["N", 0.6667, 0.8333, 0.1786], ["N", 0.5, 0.0, 0.1786], ["N", 0.6667, 0.3333, 0.1786], ["N", 0.8333, 0.6667, 0.1786], ["N", 0.8333, 0.1667, 0.1786], ["Ga", 0.0, 0.5, 0.22], ["Ga", 0.1667, 0.8333, 0.22], ["Ga", 0.0, 0.0, 0.22], ["Ga", 0.1667, 0.3333, 0.22], ["Ga", 0.3333, 0.6667, 0.22], ["Ga", 0.3333, 0.1667, 0.22], ["Ga", 0.5, 0.5, 0.22], ["Ga", 0.6667, 0.8333, 0.22], ["Ga", 0.5, 0.0, 0.22], ["Ga", 0.6667, 0.3333, 0.22], ["Ga", 0.8333, 0.6667, 0.22], ["Ga", 0.8333, 0.1667, 0.22], ["N", 0.1667, 0.6667, 0.2336], ["N", 0.3333, 1.0, 0.2336], ["N", 0.1667, 0.1667, 0.2336], ["N", 0.3333, 0.5, 0.2336], ["N", 0.5, 0.8333, 0.2336], ["N", 0.5, 0.3333, 0.2336], ["N", 0.6667, 0.6667, 0.2336], ["N", 0.8333, 1.0, 0.2336], ["N", 0.6667, 0.1667, 0.2336], ["N", 0.8333, 0.5, 0.2336], ["N", 0.0, 0.8333, 0.2336], ["N", 1.0, 0.3333, 0.2336], ["H", 0.3333, 1.0, 0.2552], ["H", 0.1667, 0.1667, 0.2552], ["H", 0.3333, 0.5, 0.2552], ["H", 0.5, 0.8333, 0.2552], ["H", 0.6667, 0.6667, 0.2552], ["H", 0.6667, 0.1667, 0.2552], ["H", 0.8333, 0.5, 0.2552], ["H", 0.0, 0.8333, 0.2552], ["H", 1.0, 0.3333, 0.2552], ["Y", 0.92, 0.7167, 0.877], ["O", 0.2916, 0.1717, 0.7367], ["O", 0.4962, 0.3014, 0.7969], ["O", 0.8274, 0.6606, 0.635], ["O", 0.0635, 0.4401, 0.7918], ["Y", 0.0722, 0.0703, 0.7242], ["Y", 0.5558, 0.3657, 0.8757], ["O", 0.8238, 0.6505, 0.9575], ["O", 0.8263, 0.5943, 0.8348], ["O", 0.6541, 0.8651, 0.8385], ["O", 0.6722, 0.2597, 0.9045], ["O", 0.6046, 0.2234, 0.8471], ["Y", 0.2353, 0.8239, 0.8893], ["O", 0.5176, 0.04, 0.7971], ["O", 0.2412, 0.9901, 0.6813], ["Y", 0.8061, 0.9709, 0.9235], ["Y", 0.254, 0.2139, 0.7823], ["O", 0.5075, 0.9997, 0.697], ["O", 0.2042, 0.3883, 0.903], ["O", 0.2986, 0.5385, 0.6857], ["O", 0.3211, 0.6563, 0.9623], ["O", 0.5129, 0.5123, 0.634], ["Y", 0.6397, 0.6155, 0.9319], ["Y", 0.7676, 0.7515, 0.7196], ["O", 0.1824, 0.0055, 0.8048], ["Y", 0.3414, 0.8745, 0.6595], ["O", 0.069, 0.1999, 0.7589], ["O", 0.2972, 0.3747, 0.812], ["O", 0.487, 0.3595, 0.9171], ["O", 0.8527, 0.6046, 0.6934], ["O", 0.9488, 0.8881, 0.7504], ["Y", 0.2918, 0.3139, 0.9367], ["Y", 0.9144, 0.2629, 0.7692], ["Y", 0.9989, 0.7913, 0.6621], ["O", 0.0218, 0.6421, 0.9075], ["Y", 0.5972, 0.0647, 0.8795], ["O", 0.6803, 0.7038, 0.7914], ["Y", 0.0043, 0.5491, 0.8215], ["O", 0.8307, 0.8108, 0.9089], ["O", 0.5775, 0.5708, 0.6964], ["Nb", 0.8573, 0.0327, 0.842], ["O", 0.6631, 0.3294, 0.6319], ["Nb", 0.7832, 0.4544, 0.7225], ["O", 0.9706, 0.9974, 0.9575], ["O", 0.3898, 0.4635, 0.7566], ["Nb", 0.6056, 0.2252, 0.808], ["O", 0.1375, 0.233, 0.6889], ["O", 0.7005, 0.0886, 0.7501], ["Y", 0.1557, 0.0317, 0.8523], ["Nb", 0.6572, 0.9869, 0.7157], ["Y", 0.4401, 0.7209, 0.8657], ["O", 0.0192, 0.9907, 0.6349], ["Y", 0.2492, 0.3744, 0.8574], ["O", 0.4982, 0.5495, 0.8611], ["Y", 0.2827, 0.5365, 0.7914], ["O", 0.1693, 0.8324, 0.6327], ["O", 0.4075, 0.7627, 0.7929], ["O", 0.3307, 0.2283, 0.8639], ["O", 0.0173, 0.4879, 0.6361], ["O", 0.5401, 0.0287, 0.9639], ["Y", 0.4478, 0.164, 0.7105], ["O", 0.6532, 0.8234, 0.9565], ["Y", 0.109, 0.4011, 0.6628], ["Y", 0.836, 0.984, 0.6586], ["Y", 0.2259, 0.1632, 0.6571], ["O", 0.6451, 0.8404, 0.7412], ["Y", 0.0243, 0.8463, 0.9391], ["O", 0.3148, 0.1572, 0.9611], ["Y", 0.6552, 0.4772, 0.6616], ["O", 0.4065, 0.8981, 0.855], ["O", 0.8241, 0.0913, 0.8069], ["O", 0.5996, 0.8786, 0.9017], ["Y", 0.6851, 0.6814, 0.8352], ["O", 0.3521, 0.7043, 0.6353], ["O", 0.9788, 0.4752, 0.9598], ["O", 0.0546, 0.159, 0.8456], ["O", 0.1885, 0.3162, 0.6323], ["O", 0.8068, 0.1187, 0.6932], ["O", 0.4709, 0.4954, 0.9611], ["O", 0.1194, 0.7875, 0.8484], ["O", 0.4231, 0.9927, 0.91], ["Y", 0.6248, 0.8977, 0.7859], ["O", 0.6536, 0.8492, 0.688], ["Y", 0.2967, 0.8611, 0.8132], ["O", 0.8191, 0.0915, 0.8761], ["Y", 0.8208, 0.4573, 0.9298], ["O", 0.5974, 0.3408, 0.7395], ["O", 0.0897, 0.7145, 0.7921], ["Y", 0.1609, 0.5214, 0.9329], ["O", 0.1522, 0.351, 0.962], ["O", 0.1865, 0.8334, 0.9596], ["O", 0.9059, 0.8816, 0.8402], ["O", 0.4219, 0.2923, 0.6797], ["O", 0.9304, 0.9051, 0.6906], ["Y", 0.4989, 0.1744, 0.9386], ["Y", 0.6874, 0.1841, 0.6573], ["O", 0.67, 0.8343, 0.6324], ["Y", 0.3597, 0.4132, 0.7108], ["O", 0.6697, 0.3413, 0.9626], ["Y", 0.5866, 0.4919, 0.7707], ["O", 0.5036, 0.0238, 0.6338], ["O", 0.6834, 0.3208, 0.6906], ["O", 0.9069, 0.4032, 0.7338], ["O", 0.7345, 0.5469, 0.8969], ["O", 0.316, 0.6916, 0.904], ["O", 0.7876, 0.3424, 0.7973], ["Y", 0.4591, 0.8405, 0.9386], ["O", 0.2384, 0.5783, 0.8397], ["Y", 0.5015, 0.6678, 0.6607], ["Y", 0.9687, 0.8154, 0.7904], ["O", 0.1079, 0.9295, 0.8952], ["O", 0.7884, 0.5958, 0.7484], ["O", 0.8471, 0.165, 0.6343]]}, "definitions": "The barrier for holes is the channel's valence edge less the insulator's, and that for electrons is the insulator's conduction edge less the channel's. By our own rule, the glass's valence edge passes over one filled level for every 20 anions, which in oxides usually puts it 0.2 to 0.7 eV under the highest, and with nitrogen can put it further. Its conduction edge passes over up to as many empty levels that are spread over fewer than ten atoms.", "run_times": ["r²SCAN and HSE06 on the channel's crystal (4 atoms): 11 s on 16 vCPUs (Intel Xeon).", "melt, quench and vibrations of the glass with PET-MAD, 6 runs (99 atoms): 1,892 to 1,961 s each on 4 vCPUs (AMD EPYC).", "r²SCAN relaxation of the glass in the DFT code, 6 runs (99 atoms): 139 to 394 s each on 16 vCPUs (AMD EPYC).", "levels of the glass in the DFT code, once with HSE06 and twice with dielectric-dependent PBE0, 6 runs (99 atoms): 186 to 513 s each on 16 vCPUs (AMD EPYC).", "melt and quench of the insulator on the channel with PET-MAD, 10 runs (281 atoms): 784 to 1,412 s each on 16 vCPUs (AMD EPYC, Intel Xeon).", "r²SCAN relaxation of the stack in the DFT code, 10 runs (371 atoms): 398 to 1,115 s each on 16 vCPUs (AMD EPYC, Intel Xeon)."]}